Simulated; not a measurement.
{"material": "amorphous Nb₀.₉Zr₀.₁O₂.₄₅ on monolayer WS₂", "family": "amorphous insulators on monolayer channels", "design": {"channel": "WS2", "host": "Nb", "guest": "Zr", "share": 0.1, "nitrogen": 0}, "what": "one periodic stack of amorphous Nb₀.₉Zr₀.₁O₂.₄₅ and monolayer WS₂, with two interfaces", "formula": "Nb28W12Zr3H8O80S24", "method": "A stack is periodic, with one perfect trigonal prismatic sheet of 12 formula units between the two faces of a film of the insulator. The film was melted and quenched alone by the learned potential PET-MAD, with every mass set to 25 u, and four hydrogens on each face, which extra anions balance (two H₂O in an oxide). Restraints kept it within 21 Å, the anions apart, and each hydrogen on an anion near its face. That potential, with D3's dispersion, laid the sheet on the film and set the stack's height. Then r²SCAN+rVV10 relaxed its atoms for up to about eight steps at Γ, and r²SCAN at one other k-point lined up the sheet and the film's middle by the potentials at their atoms. The insulator's edges are medians over 6 cells of the glass alone, which PET-MAD quenched and r²SCAN relaxed. They are from PBE0 with 1/ε∞ of exact exchange, in one snapshot of PET-MAD's zero-point and 300 K vibrations. The sheet is cut from the 2H crystal, as r²SCAN+rVV10 relaxes that. Its edges are the free sheet's in HSE06, each moved as spin–orbit coupling moves r²SCAN's. The code is our DFT code, but for the crystal, the spin–orbit shifts and the glass's ε∞, which are VASP's.", "check_against_measurements": {"summary": "This method failed its check, against 20 barriers for holes by photoemission on MoS₂ and WS₂ of one or more layers. A change of insulator was 1.31 eV off (root mean square), where 0.5 was allowed and predicting no change gives 1.28. The values were 1.0 eV off, and the worst, one each of TiO₂ and ZnO, 2.5 eV. Three changes of channel on silica were 0.95 eV off, against 0.57. Six conduction edges by internal photoemission were from 0.4 eV too low to 1.4 eV too high. These figures are from before hydrogen was tethered to the anions in the melt. The channel's gap, which the barrier for electrons subtracts, is unchecked, as are the density, the permittivity and the bonds.", "properties": {}}, "caveats": ["The barriers rest on the dipoles of the film's faces, which the potential and the assumed amount of hydrogen set, and the standard errors leave that out. The potential feels no long-range field, and nothing keeps a film unpolarised. So a stack's barriers are for the film's middle, between faces whose own can differ by 2 eV. An insulator that is grown on a sheet may meet it quite differently, and its screening of the sheet's gap isn't included.", "A stack has a gap if r²SCAN gives it over 0.3 eV at its one k-point. The others are averaged in, and the mean is unsound if they are the majority.", "By our own rule, a cell is partly crystallised if its cations' strongest Bragg peak is over half a perfect crystal's. Glassy ones have 0.15 to 0.4 of it, and some lie between.", "The hybrid's gaps of these glasses can miss those of real films by about 2 eV either way. Silica's is 9.9 eV against a measured 8.9 (Afanas'ev and Stesmans, 2000).", "The quick quench leaves defects in some films, such as molecules of water, or silicon with under four anions."], "this_stack": {"electron_barrier_ev": 0.004, "hole_barrier_ev": 3.284, "r2scan_gap_at_one_k_point_ev": 1.516}, "mean_of_all_stacks": {"electron_barrier_ev": 0.109, "hole_barrier_ev": 3.181, "percent_with_a_gap": 100.0}, "partly_crystallised": false, "strongest_bragg_peak_of_the_cations": 0.293, "closest_pair_across_without_hydrogen": {"atoms": "S–O", "angstrom": 2.94}, "hydrogens_on_no_anion": 0, "oxygens_with_two_or_more_hydrogens": 3, "quench_ps": 14.4, "structure_from_learned_potential": {"lattice_angstrom": [[10.97, 0.0, 0.0], [-5.485, 9.5, 0.0], [0.0, 0.0, 22.976]], "sites_fractional": [["W", 0.1515, 0.6587, 0.0708], ["S", 0.8176, 0.3255, 0.004], ["S", 0.8163, 0.3253, 0.138], ["W", 0.3185, 0.9923, 0.0708], ["S", 0.985, 0.6583, 0.0025], ["S", 0.9848, 0.6592, 0.1388], ["W", 0.152, 0.159, 0.0718], ["S", 0.8187, 0.8264, 0.0023], ["S", 0.8185, 0.8238, 0.138], ["W", 0.3185, 0.4928, 0.0705], ["S", 0.9859, 0.1594, 0.0044], ["S", 0.9844, 0.1586, 0.1398], ["W", 0.4854, 0.8256, 0.0709], ["S", 0.1509, 0.4914, 0.0029], ["S", 0.1524, 0.4929, 0.1389], ["W", 0.4851, 0.3257, 0.0702], ["S", 0.1527, 0.994, 0.0029], ["S", 0.1515, 0.9917, 0.1389], ["W", 0.6518, 0.6587, 0.07], ["S", 0.317, 0.3246, 0.0032], ["S", 0.3193, 0.3274, 0.1385], ["W", 0.8178, 0.9915, 0.0715], ["S", 0.4849, 0.6588, 0.0023], ["S", 0.4861, 0.6591, 0.1385], ["W", 0.6506, 0.1571, 0.0709], ["S", 0.3187, 0.8258, 0.0029], ["S", 0.3184, 0.8259, 0.1389], ["W", 0.8183, 0.4932, 0.0709], ["S", 0.4849, 0.1589, 0.0025], ["S", 0.4852, 0.1594, 0.1383], ["W", 0.9854, 0.8255, 0.0702], ["S", 0.6523, 0.492, 0.0025], ["S", 0.6508, 0.4925, 0.1381], ["W", 0.9851, 0.3259, 0.0716], ["S", 0.6523, 0.9918, 0.003], ["S", 0.6518, 0.9917, 0.1394], ["O", 0.6419, 0.1122, 0.5641], ["Nb", 0.8318, 0.7822, 0.7724], ["O", 0.2107, 0.9982, 0.4086], ["O", 0.5051, 0.6935, 0.5747], ["Nb", 0.7501, 0.0702, 0.6214], ["O", 0.7577, 0.4734, 0.6872], ["O", 0.1848, 0.0381, 0.5417], ["O", 0.5692, 0.5929, 0.4807], ["O", 0.0292, 0.6013, 0.6653], ["Nb", 0.3064, 0.1, 0.3258], ["Nb", 0.5796, 0.7094, 0.4128], ["Nb", 0.9662, 0.3886, 0.8001], ["O", 0.3431, 0.9065, 0.4974], ["Nb", 0.6989, 0.4816, 0.3409], ["O", 0.5499, 0.3925, 0.7733], ["O", 0.0169, 0.2418, 0.7898], ["O", 0.0322, 0.8346, 0.803], ["Nb", 0.0185, 0.3868, 0.5221], ["O", 0.5556, 0.8365, 0.4869], ["O", 0.7306, 0.7204, 0.6202], ["O", 0.881, 0.6246, 0.3802], ["O", 0.4044, 0.7089, 0.7138], ["Nb", 0.075, 0.7359, 0.7524], ["O", 0.0251, 0.7793, 0.4602], ["O", 0.8392, 0.0439, 0.884], ["O", 0.9897, 0.1713, 0.3029], ["O", 0.6792, 0.19, 0.6641], ["O", 0.5006, 0.0224, 0.74], ["O", 0.7418, 0.6689, 0.8382], ["O", 0.2337, 0.2218, 0.3575], ["Zr", 0.8642, 0.6228, 0.6191], ["Zr", 0.7532, 0.0262, 0.4672], ["O", 0.537, 0.2876, 0.3415], ["O", 0.9244, 0.8874, 0.3542], ["Nb", 0.6892, 0.7513, 0.5378], ["O", 0.7743, 0.8383, 0.4638], ["Nb", 0.5264, 0.3801, 0.5], ["Nb", 0.1727, 0.9785, 0.6284], ["O", 0.936, 0.5225, 0.548], ["O", 0.467, 0.6713, 0.8384], ["O", 0.2871, 0.2071, 0.6337], ["Nb", 0.8248, 0.9901, 0.3181], ["O", 0.1387, 0.4425, 0.3438], ["O", 0.1268, 0.2954, 0.6755], ["O", 0.6686, 0.8904, 0.3777], ["O", 0.4176, 0.4723, 0.6605], ["O", 0.7605, 0.3136, 0.8069], ["O", 0.8713, 0.0881, 0.6809], ["O", 0.2327, 0.6117, 0.497], ["O", 0.8022, 0.6525, 0.5333], ["O", 0.5915, 0.9106, 0.6537], ["O", 0.1863, 0.4886, 0.5992], ["O", 0.6523, 0.6975, 0.7367], ["O", 0.3885, 0.404, 0.5424], ["O", 0.8656, 0.2351, 0.4966], ["Nb", 0.3878, 0.3277, 0.718], ["O", 0.2289, 0.178, 0.751], ["O", 0.6102, 0.5961, 0.3624], ["O", 0.9226, 0.1113, 0.4104], ["O", 0.3884, 0.6494, 0.3994], ["O", 0.6376, 0.1061, 0.428], ["O", 0.3297, 0.7808, 0.6076], ["O", 0.0941, 0.2545, 0.5468], ["O", 0.996, 0.4968, 0.449], ["O", 0.4842, 0.4448, 0.8916], ["O", 0.8886, 0.97, 0.7779], ["O", 0.1578, 0.7102, 0.3744], ["O", 0.2643, 0.7662, 0.7748], ["Zr", 0.545, 0.6878, 0.6634], ["O", 0.1568, 0.9291, 0.3046], ["O", 0.9747, 0.5684, 0.7934], ["Nb", 0.5523, 0.1992, 0.6055], ["Nb", 0.05, 0.4426, 0.6615], ["O", 0.3639, 0.4624, 0.7732], ["O", 0.3922, 0.2526, 0.4487], ["Nb", 0.3933, 0.8822, 0.6952], ["Nb", 0.2433, 0.3375, 0.5963], ["O", 0.5046, 0.2544, 0.687], ["O", 0.779, 0.9665, 0.5575], ["O", 0.0507, 0.0024, 0.6737], ["Nb", 0.8916, 0.589, 0.474], ["Nb", 0.3041, 0.6079, 0.7928], ["O", 0.7916, 0.3555, 0.3476], ["O", 0.21, 0.8832, 0.6949], ["O", 0.9454, 0.3884, 0.2613], ["O", 0.9312, 0.3094, 0.8882], ["O", 0.4288, 0.0267, 0.3381], ["O", 0.1574, 0.5138, 0.8448], ["O", 0.9104, 0.7292, 0.7087], ["Nb", 0.0356, 0.1379, 0.7296], ["Nb", 0.0407, 0.8195, 0.3751], ["O", 0.4731, 0.1809, 0.5258], ["Nb", 0.6896, 0.3153, 0.73], ["Nb", 0.3771, 0.7653, 0.5344], ["Nb", 0.3007, 0.0499, 0.4839], ["Nb", 0.1863, 0.573, 0.4055], ["Nb", 0.0918, 0.2592, 0.3756], ["O", 0.3848, 0.028, 0.6254], ["O", 0.7339, 0.5217, 0.2687], ["Nb", 0.6243, 0.1576, 0.3542], ["O", 0.1374, 0.4907, 0.7383], ["O", 0.9197, 0.3046, 0.6058], ["O", 0.8882, 0.3389, 0.7195], ["O", 0.6959, 0.447, 0.4521], ["Nb", 0.5388, 0.537, 0.8278], ["O", 0.0386, 0.8068, 0.5994], ["O", 0.6256, 0.3921, 0.5775], ["O", 0.7755, 0.8979, 0.254], ["O", 0.1299, 0.3716, 0.4474], ["O", 0.7108, 0.0926, 0.3057], ["O", 0.3437, 0.1792, 0.25], ["H", 0.4219, 0.2719, 0.2426], ["H", 0.8806, 0.3566, 0.2287], ["H", 0.8621, 0.3739, 0.3142], ["H", 0.9737, 0.3178, 0.2664], ["H", 0.0236, 0.3565, 0.9061], ["H", 0.8549, 0.023, 0.8441], ["H", 0.8947, 0.2038, 0.8893], ["H", 0.8795, 0.0027, 0.909]]}, "structure_after_r2scan": {"lattice_angstrom": [[10.97, 0.0, 0.0], [-5.485, 9.5, 0.0], [0.0, 0.0, 22.976]], "sites_fractional": [["W", 0.1276, 0.6408, 0.0694], ["S", 0.7935, 0.3076, 0.0024], ["S", 0.7933, 0.3067, 0.1377], ["W", 0.2943, 0.9738, 0.0693], ["S", 0.9606, 0.6402, 0.0011], ["S", 0.962, 0.6417, 0.1382], ["W", 0.128, 0.1404, 0.0699], ["S", 0.7948, 0.808, 0.0007], ["S", 0.7942, 0.8058, 0.1372], ["W", 0.295, 0.4744, 0.0688], ["S", 0.9616, 0.1407, 0.0021], ["S", 0.9609, 0.1401, 0.1385], ["W", 0.461, 0.807, 0.0694], ["S", 0.1273, 0.4736, 0.0012], ["S", 0.1294, 0.4748, 0.1375], ["W", 0.4616, 0.3073, 0.0689], ["S", 0.1279, 0.9744, 0.0011], ["S", 0.1278, 0.9736, 0.138], ["W", 0.6277, 0.6404, 0.0688], ["S", 0.2939, 0.3064, 0.0009], ["S", 0.2952, 0.3088, 0.1371], ["W", 0.794, 0.9735, 0.0699], ["S", 0.4613, 0.641, 0.0005], ["S", 0.4614, 0.6404, 0.1374], ["W", 0.627, 0.1394, 0.0697], ["S", 0.2944, 0.8072, 0.001], ["S", 0.2944, 0.8073, 0.1377], ["W", 0.7946, 0.4749, 0.0702], ["S", 0.4614, 0.1402, 0.0008], ["S", 0.4611, 0.1401, 0.1373], ["W", 0.9614, 0.8074, 0.0693], ["S", 0.6297, 0.4741, 0.0013], ["S", 0.6265, 0.474, 0.1377], ["W", 0.9613, 0.3074, 0.07], ["S", 0.6274, 0.9736, 0.0014], ["S", 0.6273, 0.9729, 0.1382], ["O", 0.6478, 0.1121, 0.5639], ["Nb", 0.8432, 0.7856, 0.7739], ["O", 0.2263, 0.006, 0.4089], ["O", 0.5179, 0.7027, 0.5759], ["Nb", 0.7617, 0.0798, 0.6225], ["O", 0.7672, 0.4774, 0.6867], ["O", 0.1928, 0.0465, 0.542], ["O", 0.5795, 0.6021, 0.4824], ["O", 0.0392, 0.6056, 0.667], ["Nb", 0.3163, 0.1085, 0.3258], ["Nb", 0.5896, 0.7174, 0.4138], ["Nb", 0.9738, 0.3945, 0.8015], ["O", 0.3531, 0.9146, 0.5003], ["Nb", 0.7048, 0.4848, 0.3428], ["O", 0.5592, 0.3976, 0.7713], ["O", 0.0221, 0.247, 0.7889], ["O", 0.0426, 0.8383, 0.8016], ["Nb", 0.0289, 0.3956, 0.5223], ["O", 0.5634, 0.8439, 0.4875], ["O", 0.7428, 0.7286, 0.6214], ["O", 0.8911, 0.6333, 0.3806], ["O", 0.4191, 0.7152, 0.7171], ["Nb", 0.0852, 0.7398, 0.7501], ["O", 0.0335, 0.788, 0.461], ["O", 0.8035, 0.0414, 0.8767], ["O", 0.0002, 0.1808, 0.3041], ["O", 0.6867, 0.1938, 0.664], ["O", 0.5097, 0.0324, 0.7399], ["O", 0.7516, 0.6704, 0.8386], ["O", 0.2406, 0.2268, 0.3601], ["Zr", 0.8739, 0.6293, 0.6201], ["Zr", 0.7601, 0.0343, 0.4677], ["O", 0.5431, 0.2926, 0.3478], ["O", 0.937, 0.9003, 0.3578], ["Nb", 0.7014, 0.76, 0.5389], ["O", 0.7838, 0.8462, 0.465], ["Nb", 0.5352, 0.3894, 0.5009], ["Nb", 0.1824, 0.9838, 0.6276], ["O", 0.9442, 0.527, 0.5484], ["O", 0.4748, 0.6739, 0.8398], ["O", 0.2962, 0.2145, 0.635], ["Nb", 0.8351, 0.9986, 0.3194], ["O", 0.1472, 0.4503, 0.3453], ["O", 0.1356, 0.3007, 0.6763], ["O", 0.6799, 0.9002, 0.38], ["O", 0.4268, 0.4802, 0.6612], ["O", 0.7668, 0.3176, 0.8068], ["O", 0.8835, 0.0921, 0.6805], ["O", 0.2439, 0.6215, 0.4984], ["O", 0.813, 0.6601, 0.534], ["O", 0.6021, 0.9177, 0.6562], ["O", 0.191, 0.4929, 0.5988], ["O", 0.6643, 0.7004, 0.7372], ["O", 0.3981, 0.4129, 0.5437], ["O", 0.875, 0.2435, 0.4976], ["Nb", 0.3971, 0.3334, 0.717], ["O", 0.2382, 0.1843, 0.7516], ["O", 0.6211, 0.6044, 0.3642], ["O", 0.9314, 0.1209, 0.4121], ["O", 0.3987, 0.6565, 0.4006], ["O", 0.643, 0.1109, 0.4285], ["O", 0.3433, 0.7879, 0.6106], ["O", 0.1027, 0.2585, 0.5477], ["O", 0.0056, 0.505, 0.4493], ["O", 0.4874, 0.4391, 0.8888], ["O", 0.8983, 0.9739, 0.7781], ["O", 0.1692, 0.7188, 0.3761], ["O", 0.273, 0.77, 0.7741], ["Zr", 0.5577, 0.6966, 0.6647], ["O", 0.1644, 0.9349, 0.3061], ["O", 0.9815, 0.5726, 0.7915], ["Nb", 0.5603, 0.2033, 0.6045], ["Nb", 0.0571, 0.4436, 0.6632], ["O", 0.3724, 0.467, 0.7734], ["O", 0.3973, 0.2613, 0.451], ["Nb", 0.4047, 0.8856, 0.6977], ["Nb", 0.2509, 0.3432, 0.597], ["O", 0.5137, 0.2598, 0.6856], ["O", 0.7875, 0.9725, 0.559], ["O", 0.0615, 0.0067, 0.6743], ["Nb", 0.9017, 0.5972, 0.474], ["Nb", 0.3123, 0.61, 0.7944], ["O", 0.7999, 0.3608, 0.3484], ["O", 0.2221, 0.8886, 0.6942], ["O", 0.9492, 0.3932, 0.2612], ["O", 0.9301, 0.3073, 0.8865], ["O", 0.4391, 0.0335, 0.3345], ["O", 0.1622, 0.5174, 0.8455], ["O", 0.9191, 0.7347, 0.708], ["Nb", 0.0451, 0.1407, 0.7312], ["Nb", 0.0506, 0.8276, 0.3755], ["O", 0.4864, 0.1894, 0.5242], ["Nb", 0.6974, 0.3198, 0.7301], ["Nb", 0.3888, 0.7738, 0.5363], ["Nb", 0.3105, 0.0572, 0.4847], ["Nb", 0.1972, 0.5818, 0.4065], ["Nb", 0.0999, 0.2665, 0.3764], ["O", 0.3915, 0.0353, 0.6225], ["O", 0.7336, 0.5193, 0.2703], ["Nb", 0.6315, 0.1625, 0.3542], ["O", 0.1479, 0.4957, 0.7388], ["O", 0.926, 0.306, 0.6073], ["O", 0.8953, 0.3432, 0.7199], ["O", 0.7055, 0.4568, 0.4529], ["Nb", 0.5477, 0.5403, 0.828], ["O", 0.0515, 0.81, 0.5994], ["O", 0.6332, 0.3975, 0.5776], ["O", 0.786, 0.8995, 0.2577], ["O", 0.1389, 0.3804, 0.4493], ["O", 0.7222, 0.1007, 0.3066], ["O", 0.3559, 0.1968, 0.2545], ["H", 0.3892, 0.2802, 0.2304], ["H", 0.8862, 0.361, 0.2279], ["H", 0.867, 0.377, 0.3136], ["H", 0.9829, 0.3266, 0.2657], ["H", 0.0151, 0.3406, 0.9096], ["H", 0.8367, 0.0233, 0.8397], ["H", 0.8752, 0.1989, 0.8863], ["H", 0.8293, 0.9955, 0.9061]]}, "definitions": "The barrier for holes is the channel's valence edge less the insulator's, and that for electrons is the insulator's conduction edge less the channel's. By our own rule, the glass's valence edge passes over one filled level for every 20 anions, which in oxides usually puts it 0.2 to 0.7 eV under the highest, and with nitrogen can put it further. Its conduction edge passes over up to as many empty levels that are spread over fewer than ten atoms.", "run_times": ["r²SCAN and HSE06 on the channel in our DFT code, 2 runs (3 to 12 atoms): 22 to 28 s each on 16 vCPUs (AMD EPYC, Intel Xeon).", "melt, quench and vibrations of the glass with PET-MAD, 6 runs (100 atoms): 1,898 to 2,114 s each on 4 vCPUs (AMD EPYC).", "r²SCAN relaxation of the glass in our DFT code, 6 runs (100 atoms): 199 to 458 s each on 16 vCPUs (AMD EPYC).", "levels of the glass in our DFT code, once with HSE06 and twice with dielectric-dependent PBE0, 6 runs (100 atoms): 321 to 491 s each on 16 vCPUs (AMD EPYC, Intel Xeon).", "melt and quench of the film with PET-MAD, 16 runs (119 atoms): 1,903 to 3,352 s each on 4 vCPUs (AMD EPYC).", "relaxation of the sheet on the film with PET-MAD and D3, 16 runs (155 atoms): 372 to 665 s each on 4 vCPUs (AMD EPYC, Intel Xeon).", "r²SCAN+rVV10 relaxation of the stack in our DFT code, 16 runs (155 atoms): 57 to 175 s each on 16 vCPUs (AMD EPYC, Intel Xeon)."]}